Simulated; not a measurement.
{"formula": "PaZrCo2", "space_group": "Amm2", "property": "Bader charges", "method": {"name": "r²SCAN, with Bader's analysis of the density", "program": "our DFT code", "known_error": "In our tests on over 100 crystals, our DFT code's and VASP's mean charges of an element differed by 0.01 e in the median, and by about 0.3 e at most, in perchlorates, where our DFT code's match a calculation with all the electrons."}, "notes": ["Sites are numbered by element in the order of the structure's list, and are given only where an element's atoms differ by 0.05 e or more.", "A Bader charge is not an oxidation state: in a salt it's usually smaller, and in an alloy it also counts how the atoms share the space.", "Our own script averages the atoms' charges, and gives any maximum of the density on a bond between two like atoms of a non-metal or metalloid to those atoms.", "Electrons between the atoms, as in an electride, count as an atom's unless the density has a maximum there.", "The values leave out spin–orbit coupling.", "The remaining notes are on the crystal's structure and ground state.", "Few compounds of Pa have been made, so a missing competing phase is likelier than usual.", "r²SCAN puts the magnetic metals Cr, Fe and Co too low in energy beside many of their compounds, so one that has been made can seem unstable, most of all where that element is among its competing phases.", "DFT can miss strong correlation in the 5f bands of protactinium, so the real states at the Fermi level may be quite different."], "caution": "The crystal's structure or ground state is in some doubt; see the notes after the results.", "structure": {"cell": {"a": 3.977, "b": 3.402, "c": 10.124}, "sites": [["Pa", "2a", 0, 0, 0], ["Zr", "2b", 0.5, 0, 0.2736], ["Co", "2a", 0, 0, 0.7199], ["Co", "2b", 0.5, 0, 0.5387]], "relaxed_in": "r²SCAN", "starting_structure": "a calculated one from the Alexandria database"}, "values": {"mean_charges_e": {"Pa": 1.04, "Zr": 1.42, "Co": -1.23}, "charges_of_unlike_sites_e": {"Co1": -1.29, "Co2": -1.17}, "mean_basin_volumes_Å3": {"Pa": 20.7, "Zr": 14.4, "Co": 16.7}}, "ground_state": {"method": "r²SCAN", "program": "our DFT code", "energy_above_hull_meV_per_atom": 1, "magnetic_order": "antiferromagnetic", "kind_of_order_is_decided_in_this_method": false}, "notes_on_the_results": {"notes": ["The remaining notes are on the crystal's structure and ground state.", "The magnetic order is undecided, since the lowest states are too close to rank with confidence. DFT often gives a metal weak moments that the real one lacks, so this one's may not be real."]}, "run_times": {"this_property": ["Our DFT code, r²SCAN single point with Bader charges (8 atoms, 1,680 k-points, spin-polarised): 3.1 min on 16 vCPUs (AMD EPYC)."]}}